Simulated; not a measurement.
{"formula": "RbBrCl", "space_group": "I4/mmm", "property": "effective masses", "method": {"name": "r²SCAN+rVV10 without spin–orbit coupling or phonons, as the bare bands' conductivity masses, averaged over each edge's carriers at 300 K", "program": "The DFT code and BoltzTraP2 26.3.1", "known_error": "In our tests against HSE06 with spin–orbit coupling, r²SCAN's mean masses were 8% off for the electrons of 12 semiconductors and 13% off for the holes of nine, which were mostly too light."}, "notes": ["A carrier's mass is the harmonic mean over directions.", "The distance to the next band is the least at one k-point, among the states within 0.1 eV of the edge.", "Coordinates of k are in the reciprocal axes of the conventional cell.", "The remaining notes are on the crystal's structure and ground state.", "The gap of a halide in r²SCAN+rVV10 is typically 25 to 35% too narrow, by our tests."], "structure": {"cell": {"a": 4.467, "c": 21.244}, "sites": [["Rb", "4e", 0, 0, 0.1557], ["Br", "4e", 0, 0, 0.4426], ["Cl", "4e", 0, 0, 0.3097]], "relaxed_in": "r²SCAN+rVV10", "starting_structure": "a calculated one, made by putting other elements into a structure from the Materials Project or the Crystallography Open Database and relaxing it with the learned potential PET-OMat"}, "values": {"electron_mass_mₑ": 1.5, "electron_masses_by_direction_mₑ": {"in the ab plane": 6.3, "along c": 0.58}, "electron_density_of_states_mass_mₑ": 2.3, "effective_density_of_conduction_states_at_300_K_per_cm3": 8.7e+19, "conduction_bottom_at": "zone-boundary point k = (0, 0, 1)", "distance_to_the_next_conduction_band_eV": 2.35, "hole_mass_mₑ": 2.4, "hole_masses_by_direction_mₑ": {"in the ab plane": 5.6, "along c": 1.1}, "hole_density_of_states_mass_mₑ": 11, "effective_density_of_valence_states_at_300_K_per_cm3": 9e+20, "valence_top_at": "near k = (0.17, 0, 1)", "distance_to_the_next_valence_band_eV": 0.0}, "ground_state": {"method": "r²SCAN+rVV10", "program": "dft", "energy_above_hull_meV_per_atom": 21, "magnetic_order": "none"}, "notes_on_the_results": {"notes": ["The valence band comes within 0.02 eV of its top at the zone-boundary point k = (0, 0, 1) too."]}, "run_times": {"this_property": ["r²SCAN+rVV10 single point with band energies, 2 runs (6 atoms, 75 k-points): 3 s (bands at 1 k-point) and 7 s (bands at 30 k-points) on 4 vCPUs (AMD EPYC).", "r²SCAN+rVV10 single point with band energies, 5 runs (6 atoms, 75 k-points): from 5 s (bands at 161 k-points) to 9 s (bands at 320 k-points) on 16 vCPUs (AMD EPYC), summing to 35 s.", "BoltzTraP2, band interpolation and Boltzmann transport (6 atoms, 6 bands, 668 irreducible k-points): 18 s on 4 vCPUs (Intel Xeon).", "Together these used 11 vCPU-minutes."]}}